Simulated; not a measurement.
{"formula": "NbMn4P2", "space_group": "P4_2/mnm", "property": "magnetic moments under pressure", "method": {"name": "r²SCAN, from cells of slightly less and more volume with the shape and atoms relaxed, at 0 K", "program": "dft", "known_error": "In our tests of r²SCAN on three strongly magnetic metals, the net moment's fall with pressure was within 12% of the measured one in two of them, but three times too small in YFe₂, and in 29 crystals whose d ln m/d ln V was 1 or more, another meta-GGA found no magnetic order in half, and typically differed by a factor of two in the rest."}, "notes": ["r²SCAN can give V, Cr or Mn moments that are too large, or that the real metal lacks, and may then make it far too soft. In one test, on ten metals in which a third or more of the atoms were of those elements and had at least 1 μB, three bulk moduli were 24 to 43% below the measured ones, and the rest within 18%.", "The remaining notes are on the crystal's structure and ground state.", "r²SCAN can give a metal moments that are too large, or that the real one lacks, and can choose the wrong order."], "structure": {"cell": {"a": 6.813, "c": 3.746}, "sites": [["Nb", "2a", 0, 0, 0], ["Mn", "8i", 0.1546, 0.5919, 0], ["P", "4f", 0.2872, 0.2872, 0]], "relaxed_in": "r²SCAN", "starting_structure": "a calculated one, made by putting other elements into a structure from the Materials Project or the Crystallography Open Database and relaxing it with the learned potential PET-OMat"}, "values": {"log_moment_slope_with_log_volume": 2.47, "hydrostatic_bulk_modulus_GPa": 152}, "ground_state": {"method": "r²SCAN", "program": "dft", "energy_above_hull_meV_per_atom": 127, "magnetic_order": "antiferromagnetic"}, "notes_on_the_results": {"notes": ["With 2% less and more volume (steps of 0.02 in ln V), and the shape and atoms relaxed, in the same magnetic order, the pressure changes by +3.24 and −2.85 GPa, which is a bulk modulus of 152 GPa. Each 1% of volume changes a by 0.32% and c by 0.36%.", "The integral of the spin density's size, which is 1.39 μB per atom, changes by −4.93% when squeezed and by +4.96% when stretched, so d ln m/d ln V is 2.47."]}, "run_times": {"this_property": ["r²SCAN relaxation in a fixed cell, 5 runs (14 atoms, 504 k-points, spin-polarised): from 21 s (1 step) to 57 s (4 steps) on 16 vCPUs, summing to 2.9 min."]}}